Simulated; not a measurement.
{"formula": "C9H23N3Si", "space_group": "P-1", "property": "band gap", "method": {"name": "HSE06, without phonons or spin–orbit coupling, but for the values that name the coupling", "program": "dft", "known_error": "In our tests on crystals of molecules or rare-gas atoms, HSE06's gap was 2 to 4.6 eV narrower than our G₀W₀'s and 3.8 narrower than one measured band gap, though 0.3 above one edge of absorption."}, "notes": ["HSE06's band edges were sought on its k-mesh, at points where the ground state's bands lie at or near their edges, and where its own levels pointed to a narrower gap. So a place that symmetry doesn't fix is usually taken from those bands, and is only rough.", "Coordinates of k are in the reciprocal axes of the conventional cell."], "values": {"band_gap_eV": 5.35, "gap_type": "indirect", "valence_top_at": "zone-boundary point k = (0.5, 0, −0.5)", "conduction_bottom_at": "Γ", "least_direct_gap_eV": 5.5, "least_direct_gap_at": "near k = (−0.01, 0.01, 0.11)", "band_gap_with_spin_orbit_eV": 5.35}, "structure": {"cell": {"a": 7.64, "b": 8.607, "c": 9.741, "alpha": 98.08, "beta": 111.11, "gamma": 93.84}, "sites": [["N", "2i", 0.0852, 0.4745, 0.2283], ["N", "2i", 0.1677, 0.7035, 0.1381], ["N", "2i", 0.3997, 0.6133, 0.3445], ["H", "2i", 0.0374, 0.203, 0.0232], ["H", "2i", 0.0304, 0.3101, 0.7565], ["H", "2i", 0.0169, 0.7248, 0.71], ["H", "2i", 0.1001, 0.4262, 0.9408], ["H", "2i", 0.0582, 0.9242, 0.1552], ["H", "2i", 0.1086, 0.5497, 0.6617], ["H", "2i", 0.119, 0.0682, 0.5895], ["H", "2i", 0.1878, 0.6456, 0.8521], ["H", "2i", 0.1925, 0.9014, 0.0395], ["H", "2i", 0.2046, 0.2561, 0.5706], ["H", "2i", 0.2064, 0.6049, 0.4488], ["H", "2i", 0.2413, 0.0838, 0.4682], ["H", "2i", 0.2978, 0.4228, 0.4168], ["H", "2i", 0.2891, 0.8233, 0.3614], ["H", "2i", 0.3028, 0.1074, 0.915], ["H", "2i", 0.3803, 0.463, 0.1436], ["H", "2i", 0.3712, 0.834, 0.7109], ["H", "2i", 0.3811, 0.1244, 0.2024], ["H", "2i", 0.4132, 0.3011, 0.939], ["H", "2i", 0.3943, 0.4287, 0.7478], ["H", "2i", 0.4509, 0.8468, -0.0113], ["H", "2i", 0.4931, 0.137, 0.3975], ["H", "2i", 0.4773, 0.5906, 0.6856], ["Si", "2i", 0.4597, 0.1183, 0.7345], ["C", "2i", 0.0192, 0.6126, 0.1656], ["C", "2i", 0.0648, 0.6155, 0.7474], ["C", "2i", 0.0918, 0.8386, 0.075], ["C", "2i", 0.2367, 0.1351, 0.5759], ["C", "2i", 0.2476, 0.5262, 0.3682], ["C", "2i", 0.3346, 0.7513, 0.2789], ["C", "2i", 0.4297, 0.1762, 0.9167], ["C", "2i", 0.4803, 0.5091, 0.2578], ["C", "2i", 0.4955, 0.9044, 0.71]], "relaxed_in": "r²SCAN+rVV10", "starting_structure": "a measured one from the Crystallography Open Database"}, "ground_state": {"method": "r²SCAN+rVV10", "program": "dft", "energy_above_hull_meV_per_atom": 179, "band_gap_eV": 4.35, "magnetic_order": "none"}, "notes_on_the_results": {"notes": ["Spin–orbit coupling doesn't change the gap in r²SCAN on this structure, and so is taken not to change HSE06's.", "The remaining notes are on the crystal's structure and ground state.", "Its volume ends 8% smaller than in the measured structure from which it began. The calculation leaves out thermal and zero-point expansion."]}, "run_times": {"this_property": ["HSE06 single point with band energies (72 atoms, 12 k-points, bands at 7 k-points): 29 s on 16 vCPUs (Intel Xeon).", "r²SCAN single point, 2 runs (72 atoms): 5 s (18 k-points) and 22 s (72 k-points) on 16 vCPUs.", "r²SCAN single point with band energies, 3 runs (72 atoms, 18 k-points): from 10 s (bands at 15 k-points) to 22 s (bands at 85 k-points) on 16 vCPUs, summing to 47 s.", "r²SCAN+SOC single point with band energies (72 atoms, 18 k-points, with a search for the band edges over many further k-points): 24 s on 16 vCPUs (Intel Xeon).", "Together these used 34 vCPU-minutes.", "Of these, the runs added for a study of the band edges with spin–orbit coupling (methods run: r²SCAN, r²SCAN+SOC) used 26 vCPU-minutes.", "A calculation may also rest on runs that weren't added for it."]}}